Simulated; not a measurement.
{"material": "amorphous Ba₄₅Zn₃₂Si₂₃ oxide", "family": "optical oxide films and glasses", "design": {"base": "Ba", "second": "Si", "second_percent": 23, "third": "Zn", "third_percent": 32, "fourth": null, "fourth_percent": 0}, "nominal_atomic_percent": {"Ba": 20.18, "O": 55.16, "Si": 10.31, "Zn": 14.35}, "method": "One cell of this glass, which learned potentials quenched from the melt and DFT then relaxed. One cell's values scatter about the glass's. Springs kept the hot anions from pairing. So fast a quench leaves more disorder than a real glass has, and the composition may really crystallise or unmix. VASP then calculated the cells in r²SCAN+rVV10 at one k-point, without spin. A cell counts as relaxed if no force is over 0.15 eV/Å. A learned potential proposes how the ions follow a strain or a field, and directions in which it slides are pinned. That can leave one cell's modulus a fifth too high. The moduli are Voigt's averages, an upper bound. Neighbours are counted within 1.32 times the cation's usual distance to its three nearest anions, and their means are over the cations. The mean bond length averages each kind of bond's median. The formation energy is from the elements' crystals and molecules, whose runs had their own cutoff and k-meshes, with no correction. The electrons' responses are plain r²SCAN's. The spectrum is of independent electrons on a finer mesh, with the empty bands raised by HSE06's shift. Tauc's line is fitted where α is 30,000 to 200,000 per cm, and no gap is given where it ends well below the cells' lowest transitions. The index is at 633 nm, from ε∞ in a finite field, with that spectrum's dispersion.", "check_against_measurements": {"summary": "Against measurements on dense films and bulk glasses of oxides and oxynitrides, this method's mean error, and its root-mean-square error in a change, were: density 1% low and 5% (45 cases); Young's modulus 18% low and 21% (29 cases); index 1% high and 3% (34 cases); dielectric constant κ 3% low and 37% (76 cases); Tauc gap 13% low and 23% (31 cases, and 1 with no value). Over amorphous materials of all sorts, they were 1% high and 2% for 50 bond lengths, and 1% high and 13% for 53 coordination numbers. No formation energy or thermal conductivity was compared.", "properties": {"density": {"bar": "met", "least_change_taken_as_resolved": "12%"}, "Young's modulus": {"bar": "missed, with an error in a change of 21% (23% among films), against a bar of 11% and 64% for predicting no change", "least_change_taken_as_resolved": "26%"}, "refractive index": {"bar": "missed, with an error in a change of 4.1% among films, against a bar of 3.5% and 19% for predicting no change", "least_change_taken_as_resolved": "7%"}, "dielectric constant κ": {"bar": "missed, with an error in a change of 37% (45% among films), against a bar of 15% and 90% for predicting no change", "least_change_taken_as_resolved": "57%"}, "Tauc gap": {"bar": "missed, with an error in a change of 23%, against a bar of 9% and 39% for predicting no change", "least_change_taken_as_resolved": "26%"}, "mean bond length": {"bar": "missed, with an error in a change of 2.7% among films, against a bar of 2% and 22% for predicting no change", "least_change_taken_as_resolved": "4%"}, "mean coordination number": {"bar": "missed, with an error in a change of 13% (15% among films), against a bar of 10% and 69% for predicting no change", "least_change_taken_as_resolved": "17%"}}}, "atoms_in_the_cell": {"Ba": 20, "O": 54, "Si": 10, "Zn": 14}, "density_g_per_cm3": 5.084, "youngs_modulus_gpa": 60.242, "mean_coordination": 5.409, "mean_bond_length_angstrom": 2.386, "formation_energy_ev_per_atom": -2.7, "static_dielectric_constant": 13.462, "refractive_index": 1.828, "tauc_gap_ev": 4.114, "bulk_modulus_gpa": 60.924, "shear_modulus_gpa": 22.559, "electronic_dielectric_constant": 3.254, "hse06_gap_between_levels_at_gamma_ev": 4.222, "failures": [], "structure_from_the_learned_potential": {"cubic_cell_side_angstrom": 11.673, "positions_angstrom": {"Ba": [[6.513, 3.521, 1.662], [7.133, 6.626, 3.827], [8.13, 2.33, 9.23], [3.367, 10.215, 7.848], [1.197, 7.363, 11.617], [2.218, 5.381, 7.711], [7.039, 9.964, 8.565], [10.455, 10.512, 3.3], [2.815, 3.131, 2.251], [1.399, 1.452, 8.962], [11.158, 7.429, 5.546], [6.249, 5.742, 9.713], [6.952, 8.81, 0.937], [10.561, 4.06, 3.26], [3.215, 10.746, 0.477], [5.267, 3.659, 6.043], [8.736, 1.251, 5.734], [2.318, 11.67, 4.383], [11.184, 4.054, 11.407], [10.382, 10.466, 10.663]], "O": [[9.108, 3.718, 7.005], [0.94, 2.602, 4.017], [10.558, 8.827, 0.956], [7.082, 6.012, 1.068], [0.919, 11.618, 2.193], [6.522, 8.626, 5.765], [9.593, 9.656, 8.117], [5.782, 10.949, 0.273], [4.259, 6.318, 5.985], [11.638, 4.156, 8.861], [3.971, 0.851, 2.431], [9.493, 6.38, 7.411], [5.548, 3.121, 8.622], [9.303, 7.941, 3.099], [0.272, 4.722, 5.552], [6.341, 2.001, 4.378], [4.07, 9.554, 5.269], [7.044, 5.552, 6.79], [9.45, 1.5, 3.308], [10.437, 10.82, 5.866], [4.842, 5.216, 2.863], [2.865, 3.258, 10.234], [1.15, 2.646, 6.69], [6.229, 10.887, 4.375], [10.156, 6.162, 1.13], [10.271, 0.539, 1.02], [10.166, 0.602, 8.109], [5.18, 8.058, 8.515], [2.245, 8.719, 1.835], [2.364, 8.969, 9.92], [8.885, 4.886, 10.148], [7.652, 0.705, 1.481], [3.934, 0.526, 9.49], [4.861, 7.698, 0.012], [4.621, 4.487, 0.045], [0.159, 7.261, 2.707], [2.849, 4.063, 5.066], [0.939, 9.326, 4.157], [3.962, 0.902, 6.433], [11.292, 7.338, 9.412], [1.696, 7.807, 7.021], [0.754, 0.376, 11.244], [3.232, 5.918, 9.95], [8.168, 7.84, 10.308], [2.284, 7.105, 4.061], [7.963, 11.633, 10.581], [6.765, 0.597, 7.347], [0.465, 2.436, 1.28], [0.44, 10.458, 8.067], [6.232, 1.885, 11.275], [9.063, 5.391, 4.988], [9.07, 2.963, 1.13], [5.664, 8.589, 3.232], [1.987, 4.95, 0.426]], "Si": [[1.347, 3.469, 5.294], [10.605, 10.824, 7.474], [6.846, 0.421, 11.664], [5.594, 9.38, 4.627], [0.293, 0.863, 1.045], [10.368, 7.568, 1.948], [3.153, 4.669, 11.007], [9.116, 1.483, 1.741], [1.507, 8.207, 3.137], [8.638, 5.257, 6.543]], "Zn": [[5.029, 1.271, 8.062], [4.997, 6.23, 1.19], [8.613, 6.242, 11.546], [3.63, 5.749, 4.186], [4.606, 2.321, 10.237], [11.091, 3.645, 7.106], [3.05, 7.944, 5.674], [9.476, 7.887, 8.935], [10.323, 5.552, 9.011], [5.682, 0.555, 5.671], [5.68, 0.653, 3.105], [0.913, 8.574, 8.611], [3.943, 7.837, 10.028], [5.709, 7.236, 6.836]]}}, "structure_relaxed_by_dft": {"cubic_cell_side_angstrom": 11.622, "positions_angstrom": {"Ba": [[6.507, 3.5, 1.667], [7.073, 6.558, 3.829], [8.102, 2.352, 9.218], [3.329, 10.206, 7.809], [1.158, 7.351, 11.577], [2.262, 5.282, 7.67], [6.97, 9.98, 8.606], [10.392, 10.444, 3.319], [2.803, 3.096, 2.225], [1.37, 1.429, 8.918], [11.14, 7.353, 5.5], [6.216, 5.74, 9.691], [6.97, 8.768, 0.942], [10.52, 4.009, 3.201], [3.2, 10.714, 0.435], [5.257, 3.656, 6.008], [8.696, 1.305, 5.706], [2.326, 0.002, 4.352], [11.131, 3.964, 11.31], [10.342, 10.375, 10.607]], "O": [[9.073, 3.708, 7.031], [0.926, 2.533, 3.995], [10.451, 8.773, 0.976], [7.078, 5.98, 1.082], [0.924, 11.525, 2.182], [6.544, 8.581, 5.724], [9.525, 9.686, 8.069], [5.769, 10.833, 0.123], [4.273, 6.269, 5.952], [0.018, 4.188, 8.804], [4.003, 0.852, 2.374], [9.476, 6.374, 7.355], [5.476, 3.173, 8.601], [9.267, 7.848, 3.141], [0.268, 4.683, 5.502], [6.346, 2.017, 4.347], [4.077, 9.511, 5.269], [7.021, 5.544, 6.797], [9.379, 1.507, 3.273], [10.413, 10.881, 5.842], [4.823, 5.169, 2.844], [2.776, 3.264, 10.197], [1.156, 2.615, 6.663], [6.227, 10.85, 4.357], [10.131, 6.096, 1.132], [10.207, 0.457, 1.039], [10.178, 0.67, 8.122], [5.15, 8.054, 8.472], [2.275, 8.675, 1.827], [2.343, 8.973, 9.902], [8.862, 4.886, 10.075], [7.565, 0.645, 1.492], [3.9, 0.538, 9.467], [4.907, 7.628, 11.602], [4.571, 4.447, 0.045], [0.177, 7.233, 2.688], [2.843, 4.015, 5.014], [0.949, 9.293, 4.156], [3.938, 0.923, 6.398], [11.187, 7.384, 9.411], [1.69, 7.721, 7.01], [0.726, 0.38, 11.189], [3.171, 5.922, 9.928], [8.111, 7.831, 10.244], [2.271, 7.067, 4.073], [7.984, 0.011, 10.54], [6.736, 0.651, 7.332], [0.413, 2.401, 1.318], [0.453, 10.425, 8.026], [6.182, 1.874, 11.24], [9.006, 5.3, 4.962], [9.006, 2.875, 1.014], [5.637, 8.55, 3.207], [1.94, 4.944, 0.463]], "Si": [[1.339, 3.424, 5.256], [10.571, 10.839, 7.451], [6.807, 0.406, 11.587], [5.595, 9.341, 4.607], [0.268, 0.826, 1.057], [10.314, 7.501, 1.964], [3.095, 4.665, 10.976], [9.045, 1.427, 1.706], [1.523, 8.176, 3.132], [8.605, 5.229, 6.53]], "Zn": [[4.983, 1.312, 8.043], [4.986, 6.198, 1.193], [8.6, 6.222, 11.481], [3.607, 5.712, 4.156], [4.547, 2.345, 10.229], [11.047, 3.605, 7.084], [3.069, 7.89, 5.687], [9.372, 7.882, 8.815], [10.327, 5.585, 8.976], [5.661, 0.565, 5.646], [5.716, 0.655, 3.061], [0.909, 8.524, 8.576], [3.914, 7.836, 9.989], [5.714, 7.216, 6.819]]}}, "run_times": ["melt and quench on the learned potential PET-MAD-S 1.6 (with VASP's single points, to correct its pressure), 6 runs (96 to 101 atoms): 4,495 to 7,873 s each on 4 vCPUs (AMD EPYC, Intel Xeon).", "r²SCAN+rVV10 relaxation in VASP, 6 runs (96 to 101 atoms): 776 to 3,517 s each on 16 vCPUs (AMD EPYC, Intel Xeon).", "r²SCAN response to a field in VASP, 4 runs (96 to 98 atoms): 948 to 2,574 s each on 16 vCPUs (AMD EPYC, Intel Xeon).", "r²SCAN+rVV10 force constants in VASP, 4 runs (96 to 98 atoms): 1,524 to 2,296 s each on 16 vCPUs (AMD EPYC).", "r²SCAN+rVV10 elastic constants in VASP, 6 runs (96 to 101 atoms): 2,108 to 4,054 s each on 16 vCPUs (AMD EPYC, Intel Xeon).", "HSE06 levels in VASP, 4 runs (96 to 98 atoms): 349 to 798 s each on 16 vCPUs (AMD EPYC, Intel Xeon).", "r²SCAN optical spectrum in VASP, 4 runs (96 to 98 atoms): 756 to 1,211 s each on 16 vCPUs (AMD EPYC, Intel Xeon)."]}